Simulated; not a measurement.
{"formula": "SrTiH5", "space_group": "Pnma", "property": "band gap and magnetic moments under pressure", "method": {"name": "r²SCAN, from cells of slightly less and more volume with the shape and atoms relaxed, at 0 K", "program": "dft", "known_error": "In our tests of r²SCAN on nine mostly stiff crystals without moments, the gap's dE/d ln V was on average 1.0 eV from the measured one and its dE/dP 7 meV per GPa, though a soft crystal's error per GPa can be many times that, and those tests say nothing of a magnet's slopes."}, "notes": ["The remaining notes are on the crystal's structure and ground state.", "A non-collinear magnetic order, of which none was calculated, may be lower.", "r²SCAN can choose the wrong magnetic order, or give one to a crystal that really has none."], "caution": "The crystal's structure or ground state is in some doubt; see the notes after the results.", "structure": {"cell": {"a": 4.692, "b": 5.191, "c": 12.241}, "sites": [["Sr", "4c", 0.2378, 0.25, 0.0989], ["Ti", "4c", 0.2377, 0.25, 0.8025], ["H", "4c", 0.3403, 0.25, 0.651], ["H", "8d", 0.0059, 0.5023, 0.7406], ["H", "8d", 0.249, 0.0171, 0.9198]], "relaxed_in": "r²SCAN", "starting_structure": "a guess, made by putting other elements into another crystal's structure, and relaxing or resizing it with learned potentials"}, "values": {"gap_slope_with_pressure_meV_per_GPa": -31.8, "gap_slope_with_log_volume_eV": 1.5, "least_direct_gap_slope_with_log_volume_eV": 1.21, "log_moment_slope_with_log_volume": 1.02, "hydrostatic_bulk_modulus_GPa": 47.1}, "ground_state": {"method": "r²SCAN", "program": "dft", "energy_above_hull_meV_per_atom": 0, "band_gap_eV": 0.67, "magnetic_order": "antiferromagnetic"}, "notes_on_the_results": {"notes": ["With 2% less and more volume (steps of 0.02 in ln V), and the shape and atoms relaxed, in the same magnetic order, the pressure changes by +0.98 and −0.91 GPa, which is a bulk modulus of 47.1 GPa. Each 1% of volume changes a by 0.47%, b by 0.34% and c by 0.20%.", "The r²SCAN gap changes by −31 meV when squeezed and by +29 meV when stretched, so dE/d ln V is 1.50 eV and dE/dP is −31.8 meV per GPa.", "The least direct gap changes by −25 meV when squeezed and by +23 meV when stretched, so its dE/d ln V is 1.21 eV and its dE/dP is −25.8 meV per GPa.", "The integral of the spin density's size, which is 0.12 μB per atom, changes by −2.04% when squeezed and by +2.02% when stretched, so d ln m/d ln V is 1.02.", "The remaining notes are on the crystal's structure and ground state.", "Without a U, the gap in r²SCAN of a compound with moments on an open d shell can be several times too narrow."]}, "run_times": {"this_property": ["r²SCAN relaxation in a fixed cell, 9 runs (56 atoms, 72 k-points, spin-polarised): from 30 s (3 steps) to 2.3 min (5 steps) on 16 vCPUs, summing to 15 min.", "r²SCAN single point with band energies, 3 runs (56 atoms, 72 k-points, spin-polarised): from 67 s (bands at 54 k-points) to 2.9 min (bands at 65 k-points) on 16 vCPUs (Intel Xeon), summing to 5.2 min.", "Together these used 5.4 vCPU-hours."]}}